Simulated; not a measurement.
{"formula": "ScRuIrSi2", "space_group": "I-4m2", "property": "Mössbauer parameters", "of": {"nucleus": "193Ir"}, "method": {"name": "r²SCAN", "program": "dft", "known_error": "These runs use's own PAW data, which differ from the ground state's."}, "notes": ["Spin–orbit coupling is left out, which can move the gradients at and beside Ir. In our tests it moved some heavy elements' by next to nothing, and Bi's in Bi₂Se₃ by over half."], "values": {"sites": {"Ir": {"isomer_shift_mm_per_s": 0.23, "quadrupole_splitting_mm_per_s": 2.2, "Vzz_1e21_V_per_m2": 14.3, "asymmetry": 0, "Vzz_axis": "along c"}}}, "structure": {"cell": {"a": 4.061, "c": 9.474}, "sites": [["Sc", "2a", 0, 0, 0], ["Ru", "2c", 0, 0.5, 0.25], ["Ir", "2d", 0, 0.5, 0.75], ["Si", "4e", 0, 0, 0.3755]], "relaxed_in": "r²SCAN", "starting_structure": "a calculated one from the Alexandria database"}, "ground_state": {"method": "r²SCAN", "program": "dft", "energy_above_hull_meV_per_atom": 12, "magnetic_order": "none"}, "notes_on_the_results": {"notes": ["The parameters are for atoms at rest. Velocities are for the γ ray of 73 keV. The splitting has the sign of eQVzz, for the ground level's tabulated quadrupole moment Q of +751 mb (Stone, IAEA, INDC(NDS)-0833, 2021).", "By Löwdin's projections in the DFT code, Ir's d orbitals hold 8.13 electrons, and dxy + dx²−y² − (dxz + dyz)/2 − dz² is −0.14, with z along the axis of Vzz. These counts move charge from anions to cations, so they compare only between sites with like neighbours, and to about 0.03 electron. A positive imbalance makes Vzz more positive, but uneven p orbitals, which aren't counted, often outweigh it.", "The isomer shift is against Ir metal, from the density at the nucleus by a straight line that is fitted to the measured shifts of 7 sites. So few sites make the known error itself unsure, and five of them are complex ions, which we calculated in salts of our own choice."]}, "run_times": {"this_property": ["r²SCAN single point with electric field gradients (5 atoms, 4,800 k-points): 25 s on 4 vCPUs (Intel Xeon).", "r²SCAN single point with electric field gradients on a coarser k-mesh as a check (5 atoms, 3,087 k-points): 15 s on 4 vCPUs (Intel Xeon).", "r²SCAN single point (5 atoms, 1,152 k-points): 14 s on 4 vCPUs (AMD EPYC).", "Together these used 3.6 vCPU-minutes."]}}